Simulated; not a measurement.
{"formula": "Ba2YMnS5", "space_group": "Cmc2_1", "property": "dielectric response", "method": {"name": "r²SCAN+U+rVV10 (U = 1.7 eV on Mn) finite displacements for the vibrations and the Born charges, by forces and Berry phases, and PBEsol+U (U = 3.9 eV on Mn) perturbation theory for the electronic permittivity, at 0 K, in its magnetic order and averaged over that order's domains", "program": "dft", "known_error": "In our tests on magnetic insulators, nearly all with a U, PBEsol's electronic permittivity on its own structures was typically 17% above the measured one (17 crystals, whose mean errors ran from 5 to 40%), and in CrN, where it stood in as it does here, both permittivities were about 35% above those of one measured film."}, "notes": ["The remaining notes are on the crystal's structure and ground state.", "r²SCAN+rVV10 can choose the wrong magnetic order, or give one to a crystal that really has none."], "caution": "Some of these results are doubtful; see the notes after them.", "values": {"static_permittivity": null, "electronic_permittivity": null, "ionic_permittivity": null, "refractive_index": null, "principal_refractive_indices": null, "birefringence": null, "reflectance_below_the_gap": null, "electronic_polarisability_Å3_per_formula_unit": null, "static_permittivity_tensor": null, "electronic_permittivity_tensor": null, "born_charges_e": null, "infrared_active_frequencies_cm-1": null, "permittivity_that_each_adds": null, "other_optical_frequencies_cm-1": null, "highest_polar_longitudinal_frequency_cm-1": null}, "structure": {"cell": {"a": 4.165, "b": 17.641, "c": 12.661}, "sites": [["Ba", "4a", 0, 0.1226, 0], ["Ba", "4a", 0, 0.1282, 0.3543], ["Y", "4a", 0, 0.1974, 0.6644], ["Mn", "4a", 0, 0.4459, 0.2566], ["S", "4a", 0, 0.0326, 0.6814], ["S", "4a", 0, 0.3078, 0.0262], ["S", "4a", 0, 0.3172, 0.3136], ["S", "4a", 0, 0.3448, 0.6761], ["S", "4a", 0, 0.5005, 0.4137]], "relaxed_in": "r²SCAN+rVV10", "starting_structure": "a calculated one from the Alexandria database"}, "ground_state": {"method": "r²SCAN+rVV10", "program": "dft", "energy_above_hull_meV_per_atom": 57, "magnetic_order": "antiferromagnetic"}, "notes_on_the_results": {"notes": ["In r²SCAN+rVV10 the gap is under 0.3 eV, so the crystal was relaxed again in r²SCAN+U+rVV10, with a U of 1.7 eV on Mn. These results are for that crystal, and the structure that is given is the one from which it began. The new cell is 0.1% larger, and its gap on the k-mesh is 0.36 eV.", "The numbers that follow are only as calculated, and are too unsure to count as results. In PBEsol+U the least direct gap is only 0.24 eV, under our limit of 0.3 eV, below which the response to a field may not be converged.", "Perturbation theory here doesn't take r²SCAN with spin, so the electronic permittivity is PBEsol+U's, on the same structure. HSE06 gave no electronic permittivity. The response to a field didn't converge with the k-points of our usual mesh, and no finer one was run. So PBEsol stood in for HSE06, with a U of 3.9 eV on Mn. In our tests PBEsol+U's value was 8 to 34% above HSE06's in seven magnets, and 81% in one with a narrow gap, so it doesn't compare well with another crystal's in HSE06.", "Electronic permittivity ε∞, with the ions held: 18.45 along a, 14.97 along b and 19.39 along c, with a mean of 17.60. Well below the gap and above the vibrations, the mean gives a refractive index of 4.195, and the birefringence is 0.535.", "Born charges in e, as means over directions, with their range over an element's sites: Ba +2.64 to +2.70, Y +3.50, Mn +2.01, S −2.75 to −0.57.", "Static permittivity, with the ions free and the cell held: 26.3 along a, 23.8 along b and 26.8 along c, with a mean of 25.6. Of the 8.05 that the ions add to the mean permittivity, 0.84 comes from the vibration at 121 cm⁻¹ (kinetic energy 46% S, 33% Ba and 12% Mn), 0.80 from that at 182 cm⁻¹ (88% S) and 0.69 from that at 65 cm⁻¹ (43% S, 24% Mn, 17% Ba and 17% Y). The lowest vibration that adds 0.1 or more is at 43 cm⁻¹ (42% S, 23% Ba, 21% Y and 15% Mn), and adds 0.18. The polar vibrations' mean frequency, weighted by what each adds and taken over inverse squares, is 114 cm⁻¹.", "Optical vibrations at Γ, without the longitudinal shift, run from 43 to 321 cm⁻¹, and number 51. The lowest optical vibration's kinetic energy is 42% S, 23% Ba, 21% Y and 15% Mn, and the highest one's 58% S and 42% Mn. With the field that a long polar wave brings, the highest frequency in any direction is 329 cm⁻¹, and that vibration's kinetic energy is 68% S and 32% Mn.", "For comparison, the crystal was relaxed again and calculated wholly in PBEsol, with a U of 3.9 eV on Mn, without dispersion forces. Against the new cell's, its volume there is 3.1% smaller. Its gap on the k-mesh is then 0.31 eV. That gives a mean electronic permittivity of 14.49 and a static one of 25.9, with the lowest vibration at 27 cm⁻¹. That relaxation, and any run in PBEsol with phonons or Berry phases, count in this record's times, but not in its values.", "The remaining notes are on the crystal's structure and ground state.", "Against the structure on which the magnetic orders were first compared, the lowest one's relaxation shifts atoms by up to 0.10 Å.", "Calculated moments can open a gap as narrow as this crystal's in one that is really a metal, as r²SCAN's do in TaSe₂, though a real gap may also be wider."]}, "run_times": {"this_property": ["r²SCAN+U+rVV10 single point, 4 runs (36 atoms, spin-polarised): from 16 s (12 k-points) to 69 s (64 k-points) on 16 vCPUs (AMD EPYC), summing to 2.6 min.", "r²SCAN+U+rVV10 search for the lowest filling of the orbitals (36 atoms, 4 k-points, spin-polarised, light settings): 1.9 min on 4 vCPUs (Intel Xeon).", "r²SCAN+U+rVV10 relaxation (36 atoms, 24 k-points, spin-polarised, 7 steps): 1.8 min on 16 vCPUs (AMD EPYC).", "r²SCAN+U+rVV10 single point with band energies, 3 runs (36 atoms, 48 k-points, spin-polarised): from 62 s (bands at 30 k-points) to 2.1 min (bands at 80 k-points) on 16 vCPUs, summing to 4.8 min.", "r²SCAN+U+rVV10 finite-difference Γ-point phonons with their ground state (36 atoms, 48 k-points, spin-polarised): 57 min on 16 vCPUs (Intel Xeon).", "r²SCAN+U+rVV10 single point with Berry-phase polarisation, 55 runs (36 atoms, 75 k-points, spin-polarised): 73 s to 4.3 min each on 16 vCPUs, summing to 2.1 h.", "HSE06 single point (36 atoms, 8 k-points, spin-polarised): 41 min on 16 vCPUs (AMD EPYC).", "HSE06 DFPT permittivity and Born charges with their ground state (36 atoms, 8 k-points, spin-polarised): 12 h on 32 vCPUs (Intel Xeon).", "PBEsol+U single point, 5 runs (36 atoms, spin-polarised): from 9 s (12 k-points) to 56 s (48 k-points) on 16 vCPUs, summing to 2.6 min.", "PBEsol+U search for the lowest filling of the orbitals (36 atoms, 4 k-points, spin-polarised, light settings): 1.7 min on 4 vCPUs (Intel Xeon).", "PBEsol+U single point with band energies, 5 runs (36 atoms, 48 k-points, spin-polarised): from 58 s (bands at 45 k-points) to 3.0 min (bands at 79 k-points) on 16 vCPUs, summing to 8.8 min.", "PBEsol+U DFPT permittivity and Born charges with their ground state (36 atoms, 48 k-points, 144-point k-mesh for the density and further k-points of its own for the field's response, spin-polarised): 19 min on 32 vCPUs (Intel Xeon).", "PBEsol+U relaxation (36 atoms, 24 k-points, spin-polarised, 9 steps): 42 s on 16 vCPUs (AMD EPYC).", "PBEsol+U DFPT Γ-point phonons, permittivity and Born charges with their ground state (36 atoms, 48 k-points, further k-points of its own for the field's response, spin-polarised): 31 min on 16 vCPUs (Intel Xeon).", "Together these used 468 vCPU-hours."]}}